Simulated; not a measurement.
{"about": "The threshold displacement energy is the least kinetic energy that one atom of a crystal has to be given for a defect to be left behind. It decides which ions and electrons damage the crystal in plasma etching, ion implantation and electron microscopy, and it depends strongly on the direction of the kick.", "case": "As, bonded to 4 Ga, in GaAs (zinc blende structure), kicked in one direction (about 3° off [1 0 0], 52° from pointing at a bonded neighbour)", "series": ["Displacing As, bonded to 4 Ga, in GaAs (zinc blende structure), as the kick's direction (indexed in cubic axes) changes", "Displacing an atom X, bonded to 4 A, in crystals AX of the zinc blende structure, with the kick's direction fixed (about 3° off [1 0 0], 52° from pointing at a bonded neighbour), as the crystal changes"], "method": "Born–Oppenheimer molecular dynamics in r²SCAN, in VASP (plane waves to 300 eV, the PAW files Ga, As, one mean-value k-point, no spin, and Gaussian smearing of 0.1 eV), in a cell of 144 atoms at the lattice constants of r²SCAN. One atom of the relaxed crystal is given the kick, and our own velocity Verlet integrator moves the atoms on VASP's forces. Friction on the half of the atoms that lie farthest from the kick stands in for the rest of the crystal. A trajectory ends once every atom is back on a site of its own element, though not necessarily its first one, or once the damage has stopped changing. What is left is then relaxed, and counts as damage if an atom is still out of place and the cell lies over 0.5 eV above the perfect one. The kick is raised in strides of 20%, or more while no atom gets far, and the first stride that leaves damage is halved. Where an atom first went over 1.8 bonds and came back, at under two thirds of the threshold, the kicks 9.5% on either side are tried too.", "limits": "The nuclei are classical and start at rest, with no thermal or zero-point motion, which would blur the threshold. The electrons stay in their lowest state without spin, so excited states and doping play no part. The cell as a whole is neutral, though a vacancy and an interstitial in it can take opposite charges. Damage counts as lasting if it's still there at the end, however small the barrier to its healing, so much of it may not survive at room temperature. A stronger kick doesn't always leave more damage, and a narrow window of damage can be missed between the kicks that were tried, or below them.", "tests_of_the_method": "The cell's size, the friction and the rules for ending a trajectory were tested without DFT, on 180 thresholds in eight classical models of Si, diamond, SiC, GaN, CdTe, quartz and MgO, against longer runs in cells of about 4,000 atoms with no friction, and with the damage relaxed in both. Of the thresholds for any damage, 60% were the same and 86% within 20%, but 8% differed by over a factor of 1.5, and those for a vacancy and an interstitial did about as well. In the same models a search in steps of 9.5% found a lower window of damage in a tenth of the cases, a median 30% lower. The PAW files' errors at short range are from two free atoms' energy in r²SCAN, in VASP at 400 eV, less that with all electrons, in PySCF. Of 24 relaxed vacancy–interstitial pairs that were drawn at random (in Al2O3, AlN, GaAs, Ge, MgO, Si3N4, SiC, SiGe, SiO2), and run for 0.5 ps at about 250 K, 24 lasted. ", "lab_check": "In tetrahedral semiconductors this method passed its check against measurements. It sets r²SCAN's least threshold for a vacancy and an interstitial, over 10 to 16 directions, against one study's least threshold for each atom, as measured by irradiation with electrons: Si in Si, 10.4 against 12.9 eV (−19%, Loferski and Rappaport, Phys. Rev. 111, 432 (1958)); Ge in Ge, 9.52 against 14.5 eV (−34%, Loferski and Rappaport, Phys. Rev. 111, 432 (1958)); C in diamond, 31.1 against 35 eV (−11%, Phys. Rev. B 14, 3690 (1976)); C in SiC (3C), 18 against 21 eV (−14%, Limoge, C. R. Physique 9, 370 (2008)); As in GaAs, 10.4 against 10 eV (+4%, Barry et al., IEEE Trans. Nucl. Sci. 37, 1726 (1990)); P in InP, 10.4 against 8 eV (+30%, Massarani and Bourgoin, Phys. Rev. B 34, 2470 (1986)); Ga in GaN, 23.7 against 19 eV (+25%, IEEE Trans. Nucl. Sci. (2002)). The median error is 19%, against a pass mark of 25%. Of the 13 pairs whose measured values differ by a factor of 1.5 or more, 11 are in the right order, against a mark of 80%, and the error in their log ratios is 32% of those ratios' size, against a mark of 50%. Our rule for an empty site was changed after InP's first results had been seen. That is 7 of the 14 atoms that were planned, and the rest were left out for their cost and their little use in chips. Indium in InP wasn't among them, as its two measurements disagree (3 to 4 eV, and 6.7), but our 10.4 eV is at least 55% over both, and with 6.7 the pairs' order would just miss its mark. Our damage may be among any element and has to last only a picosecond or less, whereas a measurement is put down to one element, and sees only defects that last far longer.", "crystal_in_r²SCAN": {"name": "GaAs (zinc blende structure)", "axes_in_which_directions_are_indexed_Å": {"a": [5.67, 0.0, 0.0], "b": [0.0, 5.67, 0.0], "c": [0.0, 0.0, 5.67]}, "volume_per_atom_Å³": 22.78, "masses_Da": {"Ga": 69.72, "As": 74.92}, "shortest_distance_between_the_supercell's_images_Å": 16.5, "the_struck_atom's_bonds_Å": {"Ga": [2.46, 2.46, 2.46, 2.46]}, "the_struck_atom's_Bader_charge": -0.66, "mean_Bader_charges": {"Ga": 0.66, "As": -0.66}}, "direction": {"name": "about 3° off [1 0 0], 52° from pointing at a bonded neighbour", "unit_vector": [0.999, 0.005, -0.052], "atoms_near_its_line": [{"element": "Ga", "ahead_Å": 1.33, "aside_Å": 2.06}, {"element": "Ga", "ahead_Å": 1.5, "aside_Å": 1.95}, {"element": "Ga", "ahead_Å": 4.18, "aside_Å": 2.15}, {"element": "Ga", "ahead_Å": 4.31, "aside_Å": 1.87}]}, "threshold_displacement_energy_in_r²SCAN": {"for_any_lasting_damage": {"eV": 12.5, "between_eV": [11.9, 13.1]}, "for_a_vacancy_and_an_interstitial": {"eV": 12.5, "between_eV": [11.9, 13.1]}, "about": "Each is the middle of the two kicks that it lies between. The second needs an empty site: one that is left over when as many sites as possible are each given an atom of their own, within 0.8 of their shortest bond, or 0.65 for an atom of another element that has a nearer site. The second is usually sought up to three times the first, or 153 eV. The first also counts switched bonds and swapped atoms, if they cost over 0.5 eV. Either counts damage among any of the crystal's elements, and not only the struck one."}, "kicks_tried_in_r²SCAN": [{"kick_eV": 6.91, "outcome": "no damage: the crystal healed", "farthest_move_of_the_struck_atom_Å": 1.57, "most_kinetic_energy_of_another_atom_eV": 0.8, "fs": 156, "steps": 30, "drift_in_energy_as_percent_of_the_kick": 0.2}, {"kick_eV": 9.95, "outcome": "no damage: the crystal healed", "farthest_move_of_the_struck_atom_Å": 2.6, "most_kinetic_energy_of_another_atom_eV": 1.4, "fs": 321, "steps": 62, "drift_in_energy_as_percent_of_the_kick": 0.4}, {"kick_eV": 11.9, "outcome": "no damage: the crystal healed", "farthest_move_of_the_struck_atom_Å": 3.12, "most_kinetic_energy_of_another_atom_eV": 1.6, "fs": 322, "steps": 70, "drift_in_energy_as_percent_of_the_kick": 0.2}, {"kick_eV": 13.1, "outcome": "damage (empty sites: 1 As; atoms between sites or sharing one: 2 As)", "farthest_move_of_the_struck_atom_Å": 5.23, "most_kinetic_energy_of_another_atom_eV": 0.9, "stored_energy_eV": 7.61, "fs": 632, "steps": 102, "drift_in_energy_as_percent_of_the_kick": 0.3}, {"kick_eV": 14.3, "outcome": "damage (empty sites: 1 As; atoms between sites or sharing one: 2 As and 1 Ga)", "farthest_move_of_the_struck_atom_Å": 5.39, "most_kinetic_energy_of_another_atom_eV": 0.9, "stored_energy_eV": 7.37, "fs": 997, "steps": 153, "drift_in_energy_as_percent_of_the_kick": 0.6}], "course_of_the_weakest_damaging_kick_in_r²SCAN": {"kick_eV": 13.1, "columns": ["fs", "the struck atom's distance from its site, Å", "its kinetic energy, eV", "the cell's potential energy, eV"], "rows": [[6.91, 0.4, 12.23, 0.87], [8.92, 0.51, 11.71, 1.38], [13.07, 0.73, 10.43, 2.59], [19.82, 1.06, 8.36, 4.32], [27.38, 1.39, 6.7, 5.33], [41.83, 1.95, 4.95, 6.4], [62.1, 2.61, 3.23, 8.44], [92.14, 3.24, 0.76, 10.32], [137.14, 3.67, 0.27, 10.84], [204.64, 4.12, 0.16, 11.01], [302.14, 4.48, 0.17, 10.0], [452.14, 5.23, 0.02, 10.1]], "highest_potential_energy": {"eV": 11.15, "as_percent_of_the_kick": 85, "fs": 189.6, "the_struck_atom's_distance_from_its_site_Å": 4.04}, "most_kinetic_energy_of_another_atom": {"element": "Ga", "eV": 0.9, "fs": 38.8}, "closest_approaches_Å": {"As–As": 2.28, "As–Ga": 2.05, "Ga–Ga": 2.45}, "error_of_the_PAW_files_for_two_free_atoms_that_close_as_percent_of_the_kick": {"As–Ga": 0.1}}, "what_it_leaves_in_r²SCAN": {"kick_eV": 13.1, "the_struck_atom_ends": "sharing a site of As with an atom of As, 5.2 Å from its start", "empty_sites": [{"element": "As", "from_the_struck_atom's_site_Å": 0.0}], "atoms_out_of_place": 2, "those_atoms": [{"atom": "the struck As (number 1)", "moved_Å": 5.15, "nearest_site": "As", "from_that_site_Å": 1.29, "from_the_nearest_empty_site_or_its_periodic_image_Å": 5.15, "shares_that_site_with_number": 27, "neighbours_Å": [["Ga", 2.35], ["As", 2.37], ["Ga", 2.4]]}, {"atom": "another As (number 27)", "moved_Å": 1.29, "nearest_site": "As", "from_that_site_Å": 1.29, "from_the_nearest_empty_site_or_its_periodic_image_Å": 6.39, "shares_that_site_with_number": 1, "neighbours_Å": [["Ga", 2.34], ["As", 2.37], ["Ga", 2.39], ["Ga", 2.99]]}], "atoms_that_took_a_like_atom's_site": 0, "stored_energy_eV": 7.61, "stored_as_percent_of_the_kick": 58}, "energies_by_method": {"about": "Single points in VASP, without spin, on the r²SCAN structures from the kick of 13.1 eV, each less the perfect cell's energy in the same method. They show how far the methods agree on the energies behind the threshold, and aren't thresholds themselves.", "potential_energy_of_its_highest_frame": {"r²SCAN": {"eV": 11.16}, "PBEsol": {"eV": 9.83, "percent_over_r²SCAN": -11.8}, "RPBE": {"eV": 10.24, "percent_over_r²SCAN": -8.2}, "HSE06": {"eV": 11.43, "percent_over_r²SCAN": 2.4}, "with_other_settings": {"r²SCAN on four k-points": {"eV": 11.07, "percent_over_r²SCAN": -0.8}, "r²SCAN at 500 eV, with the PAW files Ga_d_GW, As_GW": {"eV": 11.08, "percent_over_r²SCAN": -0.6}}, "the_methods_agree_on_its_sign": true}, "energy_stored_in_the_relaxed_damage": {"r²SCAN": {"eV": 7.61}, "PBEsol": {"eV": 6.65, "percent_over_r²SCAN": -12.6}, "RPBE": {"eV": 7.0, "percent_over_r²SCAN": -8.0}, "HSE06": {"eV": 7.62, "percent_over_r²SCAN": 0.1}, "with_other_settings": {"r²SCAN on four k-points": {"eV": 7.47, "percent_over_r²SCAN": -1.8}, "r²SCAN at 500 eV, with the PAW files Ga_d_GW, As_GW": {"eV": 7.57, "percent_over_r²SCAN": -0.5}}, "the_methods_agree_on_its_sign": true}, "spin": "In r²SCAN, a start from parallel moments on the atoms around the damage finds no lower state with spin."}, "projectiles_from_r²SCAN's_threshold_for_any_damage": {"about": "The least energy with which each could hand a free atom of this element 12.5 eV, in one head-on collision. These aren't a real ion's thresholds: it loses energy on its way in and pushes on several atoms at once, but in a compound can hand on more by way of another element's atom.", "ions_eV": {"H": 239.0, "He": 64.9, "B": 28.4, "F": 19.4, "Ar": 13.8, "As": 12.5, "Xe": 13.5}, "electron_keV": 324.0}, "structures": {"about": "Lengths are in Å, positions are Cartesian, and atoms are counted from 0.", "primitive_cell": {"symbols": ["Ga", "As"], "cell": [[0.0, 2.8349, 2.8349], [2.8349, 0.0, 2.8349], [2.8349, 2.8349, 0.0]], "positions": [[0.0, 0.0, 0.0], [1.4174, 1.4174, 1.4174]]}, "struck_atom_of_the_primitive_cell": 1, "supercell_in_primitive_vectors": [[-5, 2, 2], [-2, 5, -1], [2, 1, -5]], "struck_atom_of_the_supercell": {"number": 1, "starts_at": [15.592, -9.922, -1.417]}, "supercell_after_the_kick_of_13.1_eV": {"symbols": ["Ga", "As", "Ga", "As", "Ga", "As", "Ga", "As", "Ga", "As", "Ga", "As", "Ga", "As", "Ga", "As", "Ga", "As", "Ga", "As", "Ga", "As", "Ga", "As", "Ga", "As", "Ga", "As", "Ga", "As", "Ga", "As", "Ga", "As", "Ga", "As", "Ga", "As", "Ga", "As", "Ga", "As", "Ga", "As", "Ga", "As", "Ga", "As", "Ga", "As", "Ga", "As", "Ga", "As", "Ga", "As", "Ga", "As", "Ga", "As", "Ga", "As", "Ga", "As", "Ga", "As", "Ga", "As", "Ga", "As", "Ga", "As", "Ga", "As", "Ga", "As", "Ga", "As", "Ga", "As", "Ga", "As", "Ga", "As", "Ga", "As", "Ga", "As", "Ga", "As", "Ga", "As", "Ga", "As", "Ga", "As", "Ga", "As", "Ga", "As", "Ga", "As", "Ga", "As", "Ga", "As", "Ga", "As", "Ga", "As", "Ga", "As", "Ga", "As", "Ga", "As", "Ga", "As", "Ga", "As", "Ga", "As", "Ga", "As", "Ga", "As", "Ga", "As", "Ga", "As", "Ga", "As", "Ga", "As", "Ga", "As", "Ga", "As", "Ga", "As", "Ga", "As", "Ga", "As"], "cell": [[11.3395, -8.5046, -8.5046], [11.3395, -8.5046, 8.5046], [-11.3395, -8.5046, 8.5046]], "positions": [[13.98, -11.58, -3.08], [20.62, -10.93, -0.94], [14.25, -14.15, 0.03], [15.7, -12.58, 1.24], [14.17, -16.99, 2.84], [15.61, -15.52, 4.2], [17.02, -14.09, 2.74], [18.44, -12.73, 4.22], [14.17, -19.82, 5.68], [15.58, -18.42, 7.09], [8.48, -8.51, -5.66], [9.91, -7.17, -4.18], [8.46, -11.31, -2.79], [9.88, -9.92, -1.38], [11.31, -8.56, -2.77], [12.76, -7.07, -1.45], [8.49, -14.17, 0.01], [9.92, -12.73, 1.4], [11.31, -11.32, -0.02], [12.76, -9.96, 1.43], [8.49, -17.02, 2.85], [9.9, -15.51, 4.16], [11.36, -14.12, 2.79], [12.79, -12.72, 4.22], [14.26, -11.35, 2.8], [15.62, -9.91, 4.25], [8.47, -20.1, 5.46], [10.55, -17.43, 7.61], [11.41, -16.79, 5.53], [12.88, -15.44, 7.03], [14.28, -14.06, 5.64], [15.66, -12.68, 7.09], [8.48, -22.66, 8.51], [9.94, -21.44, 10.08], [5.64, -8.48, -2.86], [7.06, -7.08, -1.42], [2.88, -14.22, 0.03], [4.26, -12.82, 1.49], [5.63, -11.37, 0.03], [7.05, -9.93, 1.42], [8.46, -8.51, 0.0], [9.92, -7.13, 1.39], [2.92, -16.99, 2.87], [4.35, -15.78, 4.45], [5.66, -14.27, 2.94], [7.08, -12.76, 4.25], [8.48, -11.34, 2.83], [9.91, -9.93, 4.25], [11.32, -8.51, 2.84], [12.77, -7.12, 4.25], [5.64, -17.45, 6.09], [7.0, -15.57, 7.06], [8.49, -14.18, 5.66], [9.92, -12.77, 7.08], [11.35, -11.35, 5.66], [12.75, -9.92, 7.09], [5.76, -19.53, 8.14], [7.17, -18.33, 9.83], [8.52, -16.62, 8.6], [9.95, -15.38, 10.11], [0.01, -11.65, 0.05], [1.37, -9.99, 1.37], [2.77, -8.51, -0.04], [4.23, -7.11, 1.4], [5.65, -5.66, 0.0], [7.1, -4.26, 1.41], [0.02, -14.29, 2.96], [1.45, -12.8, 4.28], [2.81, -11.34, 2.82], [4.23, -9.94, 4.26], [5.64, -8.52, 2.83], [7.08, -7.12, 4.23], [2.92, -14.2, 5.65], [4.24, -12.72, 7.09], [5.67, -11.33, 5.67], [7.1, -9.92, 7.09], [8.51, -8.5, 5.67], [9.92, -7.08, 7.09], [2.63, -16.76, 8.75], [4.31, -15.56, 9.96], [5.67, -14.12, 8.48], [7.09, -12.74, 9.94], [8.51, -11.35, 8.5], [9.92, -9.91, 9.92], [5.73, -17.05, 11.33], [7.09, -15.57, 12.78], [0.03, -5.64, 0.0], [1.43, -4.21, 1.42], [2.85, -2.8, 0.0], [4.28, -1.41, 1.42], [-2.82, -11.34, 2.78], [-1.41, -9.93, 4.23], [-0.01, -8.51, 2.8], [1.41, -7.1, 4.24], [2.81, -5.69, 2.8], [4.29, -4.3, 4.21], [-2.86, -14.18, 5.66], [-1.43, -12.78, 7.07], [-0.01, -11.37, 5.65], [1.37, -9.94, 7.09], [2.79, -8.54, 5.67], [4.19, -7.16, 7.1], [5.59, -5.8, 5.67], [6.98, -4.36, 6.99], [-0.02, -14.17, 8.52], [1.43, -12.76, 9.91], [2.82, -11.32, 8.49], [4.23, -9.92, 9.92], [5.67, -8.52, 8.51], [7.08, -7.09, 9.91], [2.82, -14.16, 11.37], [4.25, -12.75, 12.77], [5.65, -11.33, 11.33], [7.06, -9.92, 12.76], [2.85, -17.03, 14.18], [4.27, -15.63, 15.6], [0.01, 0.01, 0.01], [1.44, 1.39, 1.46], [-2.84, -5.55, 2.96], [-1.41, -4.16, 4.34], [-0.01, -2.83, 2.83], [1.42, -1.38, 4.25], [-5.61, -11.3, 5.66], [-4.2, -9.9, 7.09], [-2.8, -8.49, 5.66], [-1.41, -7.07, 7.1], [0.0, -5.68, 5.66], [1.42, -4.27, 7.12], [-2.82, -11.35, 8.51], [-1.42, -9.91, 9.93], [0.0, -8.48, 8.51], [1.44, -7.05, 9.91], [-2.83, -14.23, 11.29], [-1.34, -12.87, 12.63], [0.02, -11.33, 11.32], [1.41, -9.9, 12.76], [0.02, -14.21, 14.17], [1.5, -12.84, 15.57], [-5.69, -5.68, 5.69], [-4.28, -4.26, 7.1], [-5.64, -8.52, 8.51], [-4.25, -7.09, 9.94], [-5.62, -11.31, 11.33], [-4.24, -9.95, 12.81]]}}, "run_times": ["r²SCAN relaxation of the crystal's own cell in VASP (2 atoms): 49 s on 16 vCPUs (AMD EPYC).", "r²SCAN relaxation in VASP (144 atoms): 254 s on 32 vCPUs (Intel Xeon).", "a leg of a r²SCAN trajectory in VASP, 7 runs (144 atoms): 1,347 to 3,663 s each on 32 vCPUs (AMD EPYC, Intel Xeon).", "r²SCAN relaxation after a trajectory, in VASP, 2 runs (144 atoms): 421 to 600 s each on 32 vCPUs (AMD EPYC, Intel Xeon).", "single points in VASP (r²SCAN, PBEsol, RPBE), 3 runs (144 atoms): 183 to 350 s each on 32 vCPUs (AMD EPYC, Intel Xeon).", "single point in VASP (r²SCAN), 7 runs (144 atoms): 202 to 1,238 s each on 32 vCPUs (AMD EPYC, Intel Xeon).", "single points in VASP (r²SCAN, HSE06), 3 runs (144 atoms): 1,364 to 1,699 s each on 32 vCPUs (AMD EPYC, Intel Xeon).", "r²SCAN single point in VASP, with Bader's charges by critic2 (144 atoms): 173 s on 32 vCPUs (AMD EPYC)."]}